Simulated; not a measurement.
{"formula": "FrCdAuS2", "space_group": "Cmme", "property": "refractive index and optical absorption", "method": {"name": "r²SCAN+rVV10 by independent particles, moved to HSE06's gap, without excitons, local fields, phonons or spin–orbit coupling", "program": "dft", "known_error": "In our tests on 54 crystals with direct gaps over 1.2 eV, it missed the refractive index measured below the gap by 3% on average, while Abbe numbers were about a quarter too high, and absorption near the edge was often only half the measured."}, "notes": ["If p, d or f levels of Au form a band edge, spin–orbit coupling mixes them, which can brighten a weak or forbidden transition, though not one that parity forbids, and can shrink the spread between polarisations.", "The onsets share the error of HSE06's gap. In our tests on 150 semiconductors to which it gave 1 to 4 eV, HSE06 missed the measured gap by 0.3 eV on average, and was up to about 1 eV too narrow in ionic ones.", "Coordinates of k are in the reciprocal axes of the conventional cell.", "The remaining notes are on the crystal's structure and ground state.", "Nearly all the compounds of Fr from which the hull is built are copies of like elements' compounds, so a missing competing phase is likelier than usual.", "The gap in r²SCAN+rVV10 is typically 20 to 30% too narrow, by our tests."], "caution": "Some of these results are doubtful; see the notes after them.", "structure": {"cell": {"a": 6.554, "b": 14.042, "c": 6.149}, "sites": [["Fr", "4g", 0, 0.25, 0.271], ["Cd", "4a", 0.25, 0, 0], ["Au", "4d", 0, 0, 0.5], ["S", "8m", 0, 0.1076, 0.7869]], "relaxed_in": "r²SCAN+rVV10", "starting_structure": "a guess, made by putting other elements into another crystal's structure, with its cell estimated from like compounds, by learned potentials and a fit to DFT's volumes"}, "values": {"refractive_index_at_long_wavelengths": 2.28, "electronic_permittivity": 5.21, "refractive_index_at_589_nm": 2.4, "refractive_index_at_589_nm_by_polarisation": {"along a": 2.41, "along b": 2.35, "along c": 2.44}, "birefringence_at_long_wavelengths": 0.078, "birefringence_at_589_nm": 0.088, "abbe_number": 15, "onset_of_direct_absorption_at_1_per_μm_eV": 3.35, "onset_above_band_gap_eV": 0.4, "onset_of_direct_absorption_at_10_per_μm_eV": 3.9, "direct_absorption_at_589_nm_per_μm": 0, "efficiency_of_an_ideal_solar_cell_0.5_μm_thick_by_direct_absorption_percent": 1.8}, "ground_state": {"method": "r²SCAN+rVV10", "program": "dft", "energy_above_hull_meV_per_atom": 0, "magnetic_order": "none"}, "notes_on_the_results": {"notes": ["Every transition is moved up by 0.57 eV, which makes the least direct gap 3.21 eV, as in HSE06. The band gap in HSE06 is 2.96 eV, and without phonons nothing is absorbed between the two.", "The transition across r²SCAN+rVV10's least direct gap, at a point near k = (0, 0, 0.07), is weak: its Kane energy 2|p|²/m is 0.22 eV, as a mean over polarisations (0.00 along a, 0.65 along b and 0.00 along c). The first transition at that point whose mean Kane energy is 1 eV or more lies 0.70 eV higher.", "Some polarisation reaches 1 per μm at 3.27 eV, and at 3.56 eV all of them do, a spread of 0.29 eV. By axis, it is first reached at 3.56 eV along a, 3.27 eV along b and 3.37 eV along c.", "Up to 10 eV, the mean ε₂, smoothed by 0.1 eV, has peaks of 7.1 at 4.9 eV and 8.5 at 6.6 eV.", "Sunlight (AM1.5G) offers 2.1 mA/cm² above the band gap of 2.96 eV, of which a film 500 nm thick on a mirror, with no reflection at its front, absorbs 0.8 by direct transitions. With only the radiative loss of a perfect absorber with that gap, a film's efficiency would be 1.8%.", "Spin–orbit coupling, which is left out, narrows the least direct gap by 0.17 eV, and may move the onsets by as much."]}, "run_times": {"this_property": ["HSE06 single point with band energies (10 atoms, 36 k-points, bands at 4 k-points): 17 s on 32 vCPUs (Intel Xeon).", "r²SCAN+rVV10 single point with independent-particle optics, 2 runs (10 atoms, 64 k-points): 54 s (1 k-point for the optics, 22 empty bands) and 9.0 min (51 empty bands, k·p interpolation between the k-points) on 4 vCPUs (Intel Xeon).", "Together these used 49 vCPU-minutes."]}}